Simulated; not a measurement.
{"formula": "Hf2ON2", "space_group": "P1", "property": "spin–orbit splittings at the band edges", "method": {"name": "r²SCAN with spin–orbit coupling", "program": "dft", "known_error": "In our tests on 11 semiconductors with no atom heavier than tellurium, r²SCAN's split-off energies were typically 5% under the measured ones (in Carrier and Wei, arXiv:cond-mat/0403409), while its gaps are usually too narrow, and its spin splittings have had only one test against measurement (Sakano et al., arXiv:1205.3005)."}, "notes": ["The bands, and so the gap, were made self-consistent with spin–orbit coupling, with no atom moved.", "The remaining notes are on the crystal's structure and ground state.", "The gap in r²SCAN is typically 20 to 30% too narrow, by our tests."], "structure": {"cell": {"a": 8.698, "b": 8.701, "c": 8.708, "alpha": 109.4, "beta": 109.53, "gamma": 109.43}, "sites": [["Hf", "1a", 0, 0, 0], ["Hf", "1a", 0.0003, 0.4988, 0.5009], ["Hf", "1a", 0.0344, 0.7406, 0.2729], ["Hf", "1a", 0.2194, 0.9568, 0.745], ["Hf", "1a", 0.2521, 0.2051, 0.4489], ["Hf", "1a", 0.2537, 0.7054, 0.961], ["Hf", "1a", 0.295, 0.5288, 0.2456], ["Hf", "1a", 0.4754, 0.2478, 0.2118], ["Hf", "1a", 0.5093, 0.9967, 0.4893], ["Hf", "1a", 0.517, 0.4935, 0.0045], ["Hf", "1a", 0.5349, 0.7457, 0.7899], ["Hf", "1a", 0.7242, 0.4474, 0.744], ["Hf", "1a", 0.7468, 0.271, 0.0279], ["Hf", "1a", 0.7627, 0.78, 0.5295], ["Hf", "1a", 0.7833, 0.0215, 0.2396], ["Hf", "1a", 0.9593, 0.2307, 0.707], ["O", "1a", 0.0412, 0.4783, 0.2586], ["O", "1a", 0.0583, 0.2698, 0.5133], ["O", "1a", 0.2305, 0.4444, 0.9603], ["O", "1a", 0.2417, 0.9545, 0.006], ["O", "1a", 0.2792, 0.0042, 0.5434], ["O", "1a", 0.4547, 0.4559, 0.7199], ["O", "1a", 0.4911, 0.7478, 0.5279], ["O", "1a", 0.7694, 0.7133, 0.751], ["N", "1a", 0.0183, 0.0378, 0.7728], ["N", "1a", 0.2254, 0.2646, 0.2304], ["N", "1a", 0.2642, 0.7612, 0.2222], ["N", "1a", 0.2782, 0.7323, 0.7202], ["N", "1a", 0.4671, 0.2165, 0.9463], ["N", "1a", 0.5105, 0.227, 0.4607], ["N", "1a", 0.5352, 0.759, 0.0387], ["N", "1a", 0.5472, 0.5265, 0.2664], ["N", "1a", 0.732, 0.9792, 0.4498], ["N", "1a", 0.7351, 0.2541, 0.271], ["N", "1a", 0.7412, 0.2135, 0.7655], ["N", "1a", 0.7618, 0.0201, 0.9773], ["N", "1a", 0.7771, 0.5358, 0.0278], ["N", "1a", 0.958, 0.7177, 0.4792], ["N", "1a", 0.9708, 0.5035, 0.7343], ["N", "1a", 0.9977, 0.9504, 0.2273]], "relaxed_in": "r²SCAN", "starting_structure": "a calculated one from the Materials Project"}, "values": {"r²SCAN_gap_without_the_coupling_eV": 2.47, "r²SCAN_gap_with_the_coupling_eV": 2.47, "valence_top_at": "Γ", "conduction_bottom_at": "Γ", "valence_spin_splitting_meV": 0, "valence_spin_splitting_coefficient_α_eV_Å": "under 0.05", "conduction_spin_splitting_meV": 0, "conduction_spin_splitting_coefficient_α_eV_Å": 0.06}, "ground_state": {"method": "r²SCAN", "program": "dft", "energy_above_hull_meV_per_atom": 0, "magnetic_order": "none"}, "notes_on_the_results": {"notes": ["Without the coupling, neither edge is a threefold level that lies clear of the other bands, so no split-off energy is given.", "Spins at the valence edge: the band's two branches lie within 1 meV of each other. Near Γ they have no splitting that is linear in k, or one with a coefficient under 0.05 eV Å. The fit gives about 0.037, which is too small to be resolved here.", "Spins at the conduction edge: the band's two branches lie within 1 meV of each other. Near Γ they part by 2αk, with a linear coefficient α of 0.06 eV Å along [2 −3 1] and under 0.05 across it. The spins mix Rashba's pattern with a radial one. Their component along any one axis makes up at most 54% of their squared length, with each direction of k weighted by its splitting squared. Rashba's pattern makes up 69% of the spins' squared length, with the same weights."]}, "run_times": {"this_property": ["r²SCAN+SOC single point with band energies (40 atoms, 3×3×3 k-mesh, with a search for the band edges over many further k-points): 8.5 min on 16 vCPUs (AMD EPYC)."]}}